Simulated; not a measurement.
{"series": "The ions of Ti(NMe2)2X, in the gas", "what_changes": "the ligand X", "about": "These values are gathered from the members' own records, and the series may have further members that aren't given here. A pair of members is compared in the methods that have both. The methods disagree on it if two put it in opposite orders, each by more than any stated margin, and it's otherwise too close to tell if one is within that margin. Signs are counted likewise. A percentage is null where the mean size is within the margin. Agreement between methods doesn't show that they're right.", "quantities": [{"quantity": "the vertical ionisation energy, in eV", "methods_and_checks": ["Single points in PySCF, in a triple-zeta basis with diffuse functions (quadruple zeta for CCSD(T)), on ωB97X-D3(BJ) structures, with a shared spin–orbit shift and, unless the value is vertical, zero-point energy. A member may never have been made. The check that follows covers only the members that are marked as within it. On 24 measured vertical ionisation energies of transition metals' compounds (d⁰ and d¹⁰ halides and oxides, metallocenes and two carbonyls), ωB97M-V is off by a mean of 0.22 eV (2.3%), which passes the limit of 5% that was set beforehand, as do its trends."], "members": [{"member": "TiCl(NMe2)2 (X = Cl)", "ωB97M-V": 6.86, "PBE0-D3(BJ)": 6.66, "r²SCAN-D4": 6.39, "B2GP-PLYP-D3(BJ)": 6.31}, {"member": "Ti(NH2)(NMe2)2 (X = NH2, amido)", "ωB97M-V": 6.12, "PBE0-D3(BJ)": 5.94, "r²SCAN-D4": 5.72, "B2GP-PLYP-D3(BJ)": 5.64}, {"member": "Ti(NMe2)3 (X = NMe2, dimethylamido)", "ωB97M-V": 6.0, "PBE0-D3(BJ)": 5.81, "r²SCAN-D4": 5.59, "B2GP-PLYP-D3(BJ)": 5.48}, {"member": "Ti(NMe2)2(OH) (X = OH, hydroxo)", "ωB97M-V": 6.36, "PBE0-D3(BJ)": 6.19, "r²SCAN-D4": 5.95, "B2GP-PLYP-D3(BJ)": 5.9}], "agreement": {"margin": 0.05, "all methods": {"on_each_member's_sign": {"agree": 4, "disagree": 0}, "on_each_pair's_order": {"agree": 6, "disagree": 0}}, "PBE0-D3(BJ) against ωB97M-V": {"on_each_member's_sign": {"agree": 4, "disagree": 0}, "on_each_pair's_order": {"agree": 6, "disagree": 0}, "mean_difference": -0.185, "mean_absolute_difference_as_percent_of_the_mean_size": 2.9, "mean_absolute_difference_in_changes_between_members_as_percent_of_their_mean_size": 3.5}, "r²SCAN-D4 against ωB97M-V": {"on_each_member's_sign": {"agree": 4, "disagree": 0}, "on_each_pair's_order": {"agree": 6, "disagree": 0}, "mean_difference": -0.423, "mean_absolute_difference_as_percent_of_the_mean_size": 6.7, "mean_absolute_difference_in_changes_between_members_as_percent_of_their_mean_size": 7.4}, "B2GP-PLYP-D3(BJ) against ωB97M-V": {"on_each_member's_sign": {"agree": 4, "disagree": 0}, "on_each_pair's_order": {"agree": 6, "disagree": 0}, "mean_difference": -0.503, "mean_absolute_difference_as_percent_of_the_mean_size": 7.9, "mean_absolute_difference_in_changes_between_members_as_percent_of_their_mean_size": 11.0}}}, {"quantity": "the adiabatic ionisation energy, in eV", "methods_and_checks": ["Single points in PySCF, in a triple-zeta basis with diffuse functions (quadruple zeta for CCSD(T)), on ωB97X-D3(BJ) structures, with a shared spin–orbit shift and, unless the value is vertical, zero-point energy. A member may never have been made. Each ion has the lowest form that any start reached. Other isomers weren't searched for, and may lie lower. The check that follows covers only the members that are marked as within it. On 23 measured adiabatic ionisation energies of transition metals' compounds (small oxides, carbonyls, Cp compounds and three monofluorides), ωB97M-V is off by a mean of 0.22 eV (2.9%), which passes the limit of 5% that was set beforehand, as do its trends."], "members": [{"member": "TiCl(NMe2)2 (X = Cl)", "ωB97M-V": 6.67, "PBE0-D3(BJ)": 6.51, "r²SCAN-D4": 6.29, "B2GP-PLYP-D3(BJ)": 6.21}, {"member": "Ti(NH2)(NMe2)2 (X = NH2, amido)", "ωB97M-V": 5.94, "PBE0-D3(BJ)": 5.81, "r²SCAN-D4": 5.65, "B2GP-PLYP-D3(BJ)": 5.57}, {"member": "Ti(NMe2)3 (X = NMe2, dimethylamido)", "ωB97M-V": 5.76, "PBE0-D3(BJ)": 5.6, "r²SCAN-D4": 5.4, "B2GP-PLYP-D3(BJ)": 5.3}, {"member": "Ti(NMe2)2(OH) (X = OH, hydroxo)", "ωB97M-V": 6.16, "PBE0-D3(BJ)": 6.02, "r²SCAN-D4": 5.82, "B2GP-PLYP-D3(BJ)": 5.78}], "agreement": {"margin": 0.05, "all methods": {"on_each_member's_sign": {"agree": 4, "disagree": 0}, "on_each_pair's_order": {"agree": 6, "disagree": 0}}, "PBE0-D3(BJ) against ωB97M-V": {"on_each_member's_sign": {"agree": 4, "disagree": 0}, "on_each_pair's_order": {"agree": 6, "disagree": 0}, "mean_difference": -0.148, "mean_absolute_difference_as_percent_of_the_mean_size": 2.4, "mean_absolute_difference_in_changes_between_members_as_percent_of_their_mean_size": 3.7}, "r²SCAN-D4 against ωB97M-V": {"on_each_member's_sign": {"agree": 4, "disagree": 0}, "on_each_pair's_order": {"agree": 6, "disagree": 0}, "mean_difference": -0.342, "mean_absolute_difference_as_percent_of_the_mean_size": 5.6, "mean_absolute_difference_in_changes_between_members_as_percent_of_their_mean_size": 9.8}, "B2GP-PLYP-D3(BJ) against ωB97M-V": {"on_each_member's_sign": {"agree": 4, "disagree": 0}, "on_each_pair's_order": {"agree": 6, "disagree": 0}, "mean_difference": -0.417, "mean_absolute_difference_as_percent_of_the_mean_size": 6.8, "mean_absolute_difference_in_changes_between_members_as_percent_of_their_mean_size": 11.9}}}, {"quantity": "the adiabatic electron affinity, in eV", "methods_and_checks": ["Single points in PySCF, in a triple-zeta basis with diffuse functions (quadruple zeta for CCSD(T)), on ωB97X-D3(BJ) structures, with a shared spin–orbit shift and, unless the value is vertical, zero-point energy. A member may never have been made. Each ion has the lowest form that any start reached. Other isomers weren't searched for, and may lie lower. The check that follows covers only the members that are marked as within it. On 36 measured adiabatic electron affinities of transition metals' compounds (mostly oxides and carbonyls, with only two halides), ωB97M-V is off by a mean of 0.20 eV (9.8%), which passes the limit of 12% that was set beforehand, as do its trends."], "members": [{"member": "TiCl(NMe2)2 (X = Cl)", "note": "The singlet of TiCl(NMe2)2⁻ lies too close to its triplet to be sure of its spin.", "ωB97M-V": 0.62, "PBE0-D3(BJ)": 0.58, "r²SCAN-D4": 0.47, "B2GP-PLYP-D3(BJ)": 0.45}, {"member": "Ti(NH2)(NMe2)2 (X = NH2, amido)", "note": "In ωB97M-V the anion lies above the neutral and a free electron, so it's at best metastable. The singlet of Ti(NH2)(NMe2)2⁻ lies too close to its triplet to be sure of its spin.", "ωB97M-V": -0.03, "PBE0-D3(BJ)": 0.01, "r²SCAN-D4": -0.05, "B2GP-PLYP-D3(BJ)": -0.08}, {"member": "Ti(NMe2)3 (X = NMe2, dimethylamido)", "note": "The singlet of Ti(NMe2)3⁻ lies too close to its triplet to be sure of its spin.", "ωB97M-V": 0.04, "PBE0-D3(BJ)": 0.08, "r²SCAN-D4": 0.01, "B2GP-PLYP-D3(BJ)": -0.04}, {"member": "Ti(NMe2)2(OH) (X = OH, hydroxo)", "note": "The methods disagree on the spin of Ti(NMe2)2(OH)⁻: the triplet is lower in PBE0-D3(BJ) and B2GP-PLYP-D3(BJ), by up to 0.10 eV. The relaxed Ti(NMe2)2(OH)⁻ is taken as the singlet in every method. In ωB97M-V, Ti(NMe2)2(OH)⁻ is a mixture of spins (⟨S²⟩ is 0.16, against 0.00 for a pure singlet), and no energy is corrected for that.", "ωB97M-V": 0.01, "PBE0-D3(BJ)": -0.09, "r²SCAN-D4": -0.02, "B2GP-PLYP-D3(BJ)": -0.16}], "agreement": {"margin": 0.05, "all methods": {"on_each_member's_sign": {"agree": 1, "disagree": 0, "too_close_to_tell": 3}, "on_each_pair's_order": {"agree": 3, "disagree": 0, "too_close_to_tell": 3}}, "PBE0-D3(BJ) against ωB97M-V": {"on_each_member's_sign": {"agree": 1, "disagree": 0, "too_close_to_tell": 3}, "on_each_pair's_order": {"agree": 4, "disagree": 0, "too_close_to_tell": 2}, "mean_difference": -0.015, "mean_absolute_difference_as_percent_of_the_mean_size": 31.4, "mean_absolute_difference_in_changes_between_members_as_percent_of_their_mean_size": 25.3}, "r²SCAN-D4 against ωB97M-V": {"on_each_member's_sign": {"agree": 1, "disagree": 0, "too_close_to_tell": 3}, "on_each_pair's_order": {"agree": 4, "disagree": 0, "too_close_to_tell": 2}, "mean_difference": -0.0575, "mean_absolute_difference_as_percent_of_the_mean_size": 32.9, "mean_absolute_difference_in_changes_between_members_as_percent_of_their_mean_size": 19.7}, "B2GP-PLYP-D3(BJ) against ωB97M-V": {"on_each_member's_sign": {"agree": 1, "disagree": 0, "too_close_to_tell": 3}, "on_each_pair's_order": {"agree": 3, "disagree": 0, "too_close_to_tell": 3}, "mean_difference": -0.117, "mean_absolute_difference_as_percent_of_the_mean_size": 67.1, "mean_absolute_difference_in_changes_between_members_as_percent_of_their_mean_size": 22.7}}}, {"quantity": "the peak of the total cross section for ionisation by electrons, in Å²", "methods_and_checks": ["The binary-encounter-Bethe (BEB) model, on PySCF's Hartree–Fock orbitals with its threshold moved to DFT's ionisation energy, or on G₀W₀'s levels from ωB97X-D3(BJ). Both have core potentials beyond Ne. On 1 measured peak cross section of a transition metal's compound, BEB on Hartree–Fock's levels is off by 0.30 Å² (2.0%), but that is too few to judge."], "members": [{"member": "TiCl(NMe2)2 (X = Cl)", "BEB on Hartree–Fock's levels": 21.8, "BEB on G₀W₀'s levels": 24.9}, {"member": "Ti(NH2)(NMe2)2 (X = NH2, amido)", "BEB on Hartree–Fock's levels": 21.9, "BEB on G₀W₀'s levels": 25.1}, {"member": "Ti(NMe2)3 (X = NMe2, dimethylamido)", "BEB on Hartree–Fock's levels": 27.1, "BEB on G₀W₀'s levels": 31.2}, {"member": "Ti(NMe2)2(OH) (X = OH, hydroxo)", "BEB on Hartree–Fock's levels": 20.9, "BEB on G₀W₀'s levels": 24.1}], "agreement": {"BEB on G₀W₀'s levels against BEB on Hartree–Fock's levels": {"on_each_member's_sign": {"agree": 4, "disagree": 0}, "on_each_pair's_order": {"agree": 6, "disagree": 0}, "mean_difference": 3.4, "mean_absolute_difference_as_percent_of_the_mean_size": 14.8, "mean_absolute_difference_in_changes_between_members_as_percent_of_their_mean_size": 16.0}}}, {"quantity": "the mean static electronic polarisability, in Å³", "methods_and_checks": ["ωB97M-V without its VV10 term, in PySCF, with all electrons in x2c-TZVPPall and diffuse functions. The polarisability is the electronic part alone, from the dipole in small static fields. The check that follows covers only the members that are marked as within it. On 16 measured polarisabilities (of hydrides, halides, three metallocenes and OsO4), ωB97M-V is off by a mean of 0.31 Å³ (3.6%), which passes the limit of 6% that was set beforehand, as do its trends."], "members": [{"member": "TiCl(NMe2)2 (X = Cl)", "ωB97M-V": 18.6}, {"member": "Ti(NH2)(NMe2)2 (X = NH2, amido)", "ωB97M-V": 18.3}, {"member": "Ti(NMe2)3 (X = NMe2, dimethylamido)", "ωB97M-V": 22.3}, {"member": "Ti(NMe2)2(OH) (X = OH, hydroxo)", "ωB97M-V": 17.3}]}]}